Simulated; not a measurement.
{"formula": "Zn2V2O7", "space_group": "P-1", "property": "refractive index and optical absorption", "method": {"name": "r²SCAN by independent particles, moved to HSE06's gap, without excitons, local fields, phonons or spin–orbit coupling", "program": "dft", "known_error": "In our tests on 54 crystals with direct gaps over 1.2 eV, it missed the refractive index measured below the gap by 3% on average, while Abbe numbers were about a quarter too high, and absorption near the edge was often only half the measured."}, "notes": ["The onsets share the error of HSE06's gap. In our tests on 25 oxides of early transition metals to which it gave 2 to 4 eV, HSE06 missed the measured gap, mostly an edge of absorption, by 0.4 eV on average, and was usually too wide.", "Coordinates of k are in the reciprocal axes of the conventional cell.", "The remaining notes are on the crystal's structure and ground state.", "In our tests on thirteen oxides of pentavalent V, the gap in r²SCAN was from 13% narrower than the measured one to 30% wider, and more often wider."], "values": {"refractive_index_at_long_wavelengths": 2.14, "electronic_permittivity": 4.58, "refractive_index_at_589_nm": 2.23, "refractive_index_at_589_nm_by_polarisation": {"at 44° from b": 2.15, "at 26° from a": 2.26, "at 47° from b": 2.27}, "birefringence_at_long_wavelengths": 0.115, "birefringence_at_589_nm": 0.118, "abbe_number": 17, "onset_of_direct_absorption_at_1_per_μm_eV": 3.8, "onset_above_band_gap_eV": 0.13, "onset_of_direct_absorption_at_10_per_μm_eV": 3.91, "direct_absorption_at_589_nm_per_μm": 0, "efficiency_of_an_ideal_solar_cell_0.5_μm_thick_by_direct_absorption_percent": 0.2}, "structure": {"cell": {"a": 5.09, "b": 5.434, "c": 10.569, "alpha": 102.1, "beta": 100.43, "gamma": 102.3}, "sites": [["Zn", "2i", 0.0377, 0.2878, 0.0758], ["Zn", "2i", 0.3825, 0.2363, 0.392], ["V", "2i", 0.012, 0.3942, 0.631], ["V", "2i", 0.4277, 0.1791, 0.8567], ["O", "2i", 0.1232, 0.3843, 0.2728], ["O", "2i", 0.206, 0.8994, 0.4276], ["O", "2i", 0.2167, 0.0703, 0.9535], ["O", "2i", 0.2451, 0.4819, 0.5284], ["O", "2i", 0.2629, 0.6189, 0.0471], ["O", "2i", 0.2593, 0.354, 0.7599], ["O", "2i", 0.4796, 0.9266, 0.7567]], "relaxed_in": "r²SCAN", "starting_structure": "a guess, made by putting other elements into another crystal's structure, and relaxing or resizing it with learned potentials"}, "ground_state": {"method": "r²SCAN", "program": "dft", "energy_above_hull_meV_per_atom": 13, "magnetic_order": "none"}, "notes_on_the_results": {"notes": ["Every transition is moved up by 1.23 eV, which makes the least direct gap 3.80 eV, as in HSE06. The band gap in HSE06 is 3.67 eV, and without phonons nothing is absorbed between the two.", "The transition across r²SCAN's least direct gap, at the zone-boundary point k = (0.5, 0, −0.5), is forbidden or nearly so: its Kane energy 2|p|²/m is under 0.01 eV. The first transition at that point whose mean Kane energy is 1 eV or more lies 2.80 eV higher.", "The polarisations' onsets lie close together: their spread, from where one reaches 1 per μm to where all do, is 0.05 eV.", "Up to 11 eV, the mean ε₂, smoothed, has peaks of 4.0 at 4.7 eV, 5.4 at 6.1 eV and 5.7 at 7.1 eV.", "The remaining notes are on the crystal's structure and ground state.", "The crystal lies 13 meV per atom above another structure of this formula, one from the Materials Project in space group C2/c."]}, "run_times": {"this_property": ["HSE06 single point with band energies (22 atoms, 50 k-points, bands at 11 k-points): 40 s on 16 vCPUs (AMD EPYC).", "r²SCAN single point with independent-particle optics, 2 runs (22 atoms, 80 k-points): 17 s (1 k-point for the optics, 54 empty bands) and 5.1 min (81 empty bands) on 16 vCPUs (AMD EPYC).", "Together these used 97 vCPU-minutes."]}}